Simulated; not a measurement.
{"formula": "ZnAl2S4", "space_group": "I-42m", "property": "large polarons", "method": {"name": "r²SCAN, by Fröhlich's model and Feynman's solution of it, from the band masses, the Born charges and the vibrations at Γ", "program": "dft", "known_error": "In our tests on six simple semiconductors and halides, the electrons' coupling lay within 20% of the value that follows from measurements in five (listed by Devreese, arXiv:cond-mat/0004497) and was half of it in CuCl (whose measured phonon we took from memory), and holes, edges of d or f bands and compounds of Pb, Bi or Po weren't tested."}, "notes": ["Masses are in electron masses, at the polar phonons' energy from each band edge, and α is the Fröhlich coupling. The model leaves out short-range forces, which can trap a carrier whatever its α.", "Here k is in the reciprocal vectors of the cell that is given.", "The remaining notes are on the crystal's structure and ground state.", "The gap in r²SCAN is typically 20 to 30% too narrow, by our tests."], "structure": {"cell": {"a": 5.182, "c": 10.794}, "sites": [["Zn", "2a", 0, 0, 0], ["Al", "4d", 0, 0.5, 0.25], ["S", "8i", 0.2416, 0.2416, 0.374]], "relaxed_in": "r²SCAN", "starting_structure": "a calculated one from the Alexandria database"}, "values": {"electron_frohlich_coupling": null, "electron_polaron_binding_meV": null, "electron_polaron_mass_m_e": null, "hole_frohlich_coupling": null, "hole_polaron_binding_meV": null, "hole_polaron_mass_m_e": null, "mean_longitudinal_polar_phonon_meV": 48}, "ground_state": {"method": "r²SCAN", "program": "dft", "energy_above_hull_meV_per_atom": 15, "magnetic_order": "none"}, "notes_on_the_results": {"notes": ["ε∞ is 4.75 and ε₀ is 7.47, and 1/ε∞ − 1/ε₀, as a mean over directions, is 0.0768. The longitudinal polar modes that screen most lie between 21 and 64 meV. One mean stands for them only roughly.", "Electrons, at the zone-boundary point k = (0, 0, 1): the conductivity mass is 0.46, and α uses ⟨√m⟩² = 0.46, over 2 bands. Summed over the polar modes, α is 0.89, and with a mean phonon of 48 meV the length √(ħ/2mω) is 13.2 Å. The polaron is bound by 43.3 meV, and its mass is 0.54. None of these numbers for the electrons counts as a value, since in r²SCAN another valley at Γ, or a flat stretch of the band, lies within 0.05 eV of their edge, and the model leaves that out.", "Holes, at a point near k = (0.14, 0.14, 0): the conductivity mass is 0.28, and α uses ⟨√m⟩² = 1.9. Summed over the polar modes, α is 1.79, and with a mean phonon of 49 meV the length √(ħ/2mω) is 6.5 Å. The polaron is bound by 89.2 meV, and its mass is 0.35. With the band's anisotropy, the coupling is taken to add to the polaron's mass as α = 1.22 would in a round band. By direction and band, the masses run from about 0.38 to 73 or more, so one mass stands for them only roughly. None of these numbers for the holes counts as a value, since in some directions their band turns back short of the energy at which its mass is fitted, which can make the conductivity mass several times too light, and since in r²SCAN another valley at the zone-boundary point k = (0.5, 0.5, 0), or a flat stretch of the band, lies within 0.05 eV of their edge, and the model leaves that out.", "The remaining notes are on the crystal's structure and ground state.", "The crystal lies 15 meV per atom above another structure of this formula, a measured one (COD 2310489) in space group Fd-3m."]}, "run_times": {"this_property": ["r²SCAN DFPT Γ-point phonons, permittivity and Born charges with their ground state (7 atoms, 75 k-points, further k-points of its own for the field's response): 59 s on 4 vCPUs (Intel Xeon).", "r²SCAN single point with band energies, 6 runs (7 atoms, 75 k-points): from 5 s (bands at 3 k-points) to 17 s (bands at 91 k-points) on 4 vCPUs (Intel Xeon), summing to 51 s.", "Together these used 7.3 vCPU-minutes."]}}